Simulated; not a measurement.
{"formula": "Hf3TiV8", "space_group": "Cm", "property": "magnetic moments under pressure", "method": {"name": "r²SCAN, from cells of slightly less and more volume with the shape and atoms relaxed, at 0 K", "program": "dft", "known_error": "In our tests of r²SCAN on three strongly magnetic metals, the net moment's fall with pressure was within 12% of the measured one in two of them, but three times too small in YFe₂, and in 29 crystals whose d ln m/d ln V was 1 or more, another meta-GGA found no magnetic order in half, and typically differed by a factor of two in the rest."}, "notes": ["The values leave out spin–orbit coupling.", "The remaining notes are on the crystal's structure and ground state.", "r²SCAN can give a metal moments that are too large, or that the real one lacks, and can choose the wrong order."], "caution": "The crystal's structure or ground state is in some doubt; see the notes after the results.", "structure": {"cell": {"a": 8.932, "b": 5.234, "c": 8.841, "beta": 109.11}, "sites": [["Hf", "2a", 0, 0, 0], ["Hf", "2a", 0.1116, 0, 0.3783], ["Hf", "2a", 0.4862, 0, 0.5104], ["Ti", "2a", 0.6219, 0, 0.8808], ["V", "2a", 0.0488, 0, 0.6833], ["V", "2a", 0.326, 0, 0.9381], ["V", "2a", 0.5545, 0, 0.1788], ["V", "2a", 0.7957, 0, 0.4434], ["V", "4b", 0.2939, 0.2635, 0.7026], ["V", "4b", 0.3044, 0.2476, 0.189]], "relaxed_in": "r²SCAN", "starting_structure": "a calculated one from the Materials Project"}, "values": {"log_moment_slope_with_log_volume": 6.83, "hydrostatic_bulk_modulus_GPa": 114}, "ground_state": {"method": "r²SCAN", "program": "dft", "energy_above_hull_meV_per_atom": 56, "magnetic_order": "ferrimagnetic", "kind_of_order_is_decided_in_this_method": false}, "notes_on_the_results": {"notes": ["With 2% less and more volume (steps of 0.02 in ln V), and the shape and atoms relaxed, in the same magnetic order, the pressure changes by +2.36 and −2.20 GPa, which is a bulk modulus of 114 GPa. Each 1% of volume changes a by 0.19%, b by 0.19% and c by 0.62%, and the angles too.", "The integral of the spin density's size, which is 0.77 μB per atom, changes by −14.00% when squeezed and by +13.31% when stretched, so d ln m/d ln V is 6.83. The net moment changes by +0.081 and −0.344 μB per formula unit.", "The remaining notes are on the crystal's structure and ground state.", "The crystal's relaxation began in space group R3m with 12 atoms in the primitive cell, and didn't keep that symmetry.", "The magnetic order is undecided, since the lowest states are too close to rank with confidence."]}, "run_times": {"this_property": ["r²SCAN relaxation in a fixed cell, 9 runs (12 atoms, 500 k-points, spin-polarised): from 2.2 min to 11 min (both of those: 5 steps) on 16 vCPUs, summing to 49 min."]}}